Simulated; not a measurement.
{"formula": "Ca6Te5", "space_group": "C2/m", "property": "orbital make-up of the electronic states", "method": {"name": "r²SCAN+rVV10, with Löwdin's projections of the states", "program": "our DFT code", "known_error": "In our tests on 61 crystals, our DFT code and VASP agreed within 0.05 eV on a centre and 1 point on a share nine times in ten, but another choice of orbitals often changes a share by 10 to 60% of itself, and typically moves a centre by 0.1 eV, or by 0.3 for an early metal's d and 0.7 for a metal's p."}, "notes": ["Our DFT code projects the states on free atoms' orbitals, made orthogonal by Löwdin's method, and our own script averages over energy, so counts and shares are approximate.", "A shell's centre is the mean energy of the middle 80% of its filled states, over all its element's atoms, and its marks are the means around their 10% and 90% points. Its count includes its share of the bonds, so a formally empty shell has one too.", "Energies are from the valence-band top, and states are counted down to −17 eV. A shell may have gaps between its marks, so its centre is a mean and needn't be a level. Weight in a distant band can pull a mark far out, and the centre too.", "The shares of the highest filled and the lowest empty state are means over any states that are degenerate with them. Those within 0.3 eV can differ, since a flatter band nearby can outweigh that state.", "The empty d shell of Ca is projected on for the shares, and not for the counts.", "The d shell of Ca is wide enough to take in part of the neighbours' states, so its weight in the filled states can be too high.", "These states are calculated without spin–orbit coupling, which would split Te 5p."], "caution": "Some of these results are doubtful; see the notes after them.", "structure": {"cell": {"a": 7.691, "b": 13.314, "c": 7.692, "beta": 109.52}, "sites": [["Ca", "4i", 0.2582, 0, 0.7465], ["Ca", "8j", 0.2432, 0.3382, 0.7445], ["Te", "2a", 0, 0, 0], ["Te", "4g", 0, 0.331, 0], ["Te", "4h", 0, 0.1664, 0.5]], "relaxed_in": "r²SCAN+rVV10", "starting_structure": "a calculated one from the Alexandria database"}, "values": {"filled_shells": {"Te 5s": {"electrons_per_atom": 1.9, "centre_eV": -11.7, "lower_mark_eV": -12.0, "upper_mark_eV": -11.3}, "Te 5p": {"electrons_per_atom": 5.4, "centre_eV": -3.27, "lower_mark_eV": -4.4, "upper_mark_eV": -2.4}}, "shares_within_0.3_eV_of_the_valence_band_top_percent": {"Ca 3d": 45, "Te 5p": 8, "Te 5s": 2, "the rest": 46}, "shares_within_0.3_eV_of_the_conduction_band_bottom_percent": {"Ca 3d": 89, "Te 5p": 1, "the rest": 10}, "shares_of_the_highest_filled_state_percent": {"Ca 3d": 49, "Te 5p": 8, "Te 5s": 1, "the rest": 42}, "shares_of_the_lowest_empty_state_percent": {"Ca 3d": 92, "the rest": 8}}, "ground_state": {"method": "r²SCAN+rVV10", "program": "our DFT code", "energy_above_hull_meV_per_atom": 68, "magnetic_order": "none"}, "notes_on_the_results": {"notes": ["The rest of the states lies in shells that aren't named, such as most elements' outer s, or in no orbital, as between the atoms. At the valence-band top it is so large that the named shells are a poor description. Most metals' empty p shells aren't projected on, so their neighbours' counts and shares take in part of that weight.", "The remaining notes are on the crystal's structure and ground state.", "In r²SCAN+rVV10, a gap as narrow as this crystal's is often half the real one, or less."]}, "run_times": {"this_property": ["Our DFT code, r²SCAN+rVV10 single point with density of states, 2 runs (11 atoms, 100 k-points, 648-point k-mesh for the density of states): 43 to 48 s each on 16 vCPUs (AMD EPYC).", "Of these, the runs added for the analysis of the shells (methods run: r²SCAN+rVV10) used 11 vCPU-minutes.", "Of these, the runs added for the analysis of the band edges (methods run: r²SCAN+rVV10) used 13 vCPU-minutes.", "A calculation may also rest on runs that weren't added for it."]}}